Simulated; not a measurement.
{"fragment": "MoO2F2", "formula": "MoO2F2", "covered_by": "H*, 12 in the cell, or 10.7 a nm²", "face": "Mo(110)", "about": "Part of a network of reactions for the thermal atomic layer deposition of Mo on itself. The slab was cut from the crystal at rev-vdW-DF2's lattice (a = 3.149 Å), and is 6.7 Å thick, with its lowest 50% of atoms held. In rev-vdW-DF2's tests of this slab with Cl, CO and an adatom, a finer k-mesh than the energies' moved an energy of adsorption by up to 0.03 eV (1.5%), a wider cell (where the site was the same) by 0.02 eV (0.8%), and more held layers by 0.02 eV (0.9%), where the percentages are of those energies' mean size. ", "method": "Plane-wave PAW DFT in our DFT code. rev-vdW-DF2 made the structures and vibrations, from starts that learned potentials proposed, and r²SCAN+rVV10, optB88-vdW and RPBE are single points on those structures. optB88-vdW is close kin to rev-vdW-DF2, so their agreement shows little. RPBE has no dispersion, so it binds large fragments too weakly, to the slab and to each other. A star marks what is adsorbed. Energies are electronic, with no zero-point energy unless they say so. PET-MAD ran with D3 dispersion. The slab is Mo64, with its lowest 32 atoms held, in a cell of 1.12 nm² by 22.5 Å, with a dipole correction. Its k-mesh is 2×2 shifted for structures and 3×3 for energies, which are extrapolated from a Gaussian smearing of 0.2 eV. Each energy had a search for lower electronic states. rev-vdW-DF2's also tested for a magnet, and the other methods have spin only where it found one. In a bond or a structure the slab's atoms are marked (s) and the layer's (l), and z is from the slab's highest atom under the layer alone. Atoms count as bonded within 1.22 times the sum of their covalent radii plus 0.1 Å, and hollows of different stacking aren't told apart. Wavenumbers are with the slab held still, so by the reduced mass the stretch of a bond to one of its atoms is too low, by up to about half where that atom is much the lighter. The layer is held still too, so the stretch of a heavy atom's bond to one of its light atoms can be several times too low. The layer's copies are spectators, and whatever the equation names is added to them. Every structure has that same count, which stay whole on the slab but are arranged anew, and its energy is taken against the layer alone, as its own search arranged it, which needn't be the lowest way. What is added can squeeze the spectators into the rest of a small cell, which can cost more than on a wide face at this coverage. Only a metal atom that is added, bare or in a complex, may bond to spectators, and not if one of its ligands is their like. Any other bond to one counts as another species, and so as another step. Whether such a layer would form, or last at a process's temperature, isn't tested here.", "the_layer_alone_in_rev-vdW-DF2": {"copies_by_their_bonds": {"H to 3 Mo": 12}}, "known_errors": ["Against 9 binding energies of H, O and small molecules on Ru, Rh and Ir, derived from measurements, the mean absolute error was 0.33 eV (29% of the mean size) in rev-vdW-DF2, 0.49 (43%) in r²SCAN+rVV10, 0.33 (29%) in optB88-vdW and 0.29 (25%) in RPBE. In rev-vdW-DF2, all of them were too strong. RPBE's error is mostly that of NH₃ and two alkanes, which it binds too weakly or not at all. In rev-vdW-DF2, 7 differences between them of over 0.2 eV (0.61 on average) were 25% off, and 100% had the right sign. So rev-vdW-DF2 missed our pass mark (0.2 eV and 25%, with differences under 50% off and 85% right in sign). Trends between faces are barely tested. No measured case had a halogen, a precursor or a large ligand, or was on Mo or a compound.", "In all 26 whole reactions that were checked against tabulated enthalpies (of metal halides, carbonyls and RuO₄), all four methods put the way from the gaseous precursor to the film too far uphill, by a mean 1.6 to 1.9 eV a molecule (47% to 57% of the mean size). Their spread doesn't show this error, and how it's shared among the steps is unknown.", "That check is of clean faces. Among spectators only two values were checked, water's binding among O on Ru and CO's barrier to burning among O on Rh (with 0.44 of a layer, against the measured 0.5), and the mean absolute error was 0.18 eV (20% of the mean size) in rev-vdW-DF2, 0.33 (37%) in r²SCAN+rVV10, 0.18 (21%) in optB88-vdW and 0.27 (30%) in RPBE. These are too few for a pass.", "A lower arrangement may exist. A fragment that is no step's reactant has seldom had such a start.", "Of 161 random states and tops on covered faces, a search twice as long from another seed found one lower by over 0.1 eV for 29 (18%), by 1.12 eV at most, and only a higher one for 25. It found one for 1 of the 2 that had none.", "In 14 random cases with no spin in the narrower cells, VASP's r²SCAN+rVV10 gave the saddles' heights over their two ends within 0.008 eV of this program's on average (1.0% of their mean size), and 0.04 eV at worst."], "search": "The learned potential PET-MAD relaxed 56 starts, and then 32 changes to the lowest. The starts brought the free molecule down onto the layer or into a hole in it, or took its poses from the clean face, so a lower form may lie behind a barrier. Another learned potential relaxed the lowest again. DFT relaxed 5 of the proposed structures.", "reaction": "MoO2F2(g) → MoO2F2*", "its_energy_eV": {"covered": {"rev-vdW-DF2": -3.57, "r²SCAN+rVV10": -4.03, "optB88-vdW": -3.55, "RPBE": -1.92, "range": "2.11 eV, 65% of their mean size (0.48 eV without RPBE)", "signs": "agree"}, "clean": {"rev-vdW-DF2": -4.05, "r²SCAN+rVV10": -4.54, "optB88-vdW": -4.08, "RPBE": -2.51}}, "rise_from_the_clean_face_eV": {"rev-vdW-DF2": 0.48, "r²SCAN+rVV10": 0.51, "optB88-vdW": 0.53, "RPBE": 0.59, "range": "0.11 eV, 21% of their mean size (0.05 eV without RPBE)", "signs": "agree"}, "entrance": "PET-MAD pressed the molecule through the layer onto the slab and lifted it off in several ways, and DFT relaxed only the highest point of the lowest one or two, with the height of its centre held and springs that keep its bonds from stretching far, which can raise it. A point whose layer then moved by over 0.8 Å is passed over, so the easiest way in may be lower. It lay 2.5 Å from the slab, and at -0.24 eV against the free molecule in rev-vdW-DF2. So no clear barrier over the gas was seen, but the potential may hide one further in. In rev-vdW-DF2 it takes 1.0 eV/Å to hold it there, so it's on a steep slope, and the top lies elsewhere.", "in_rev-vdW-DF2": {"bonded": "Mo to 4 Mo; O to 3 Mo (×2)", "bonded_on_the_clean_face": "Mo to 4 Mo; O to 3 Mo (×2)", "bonds_to_the_slab_Å": {"Mo1–Mo(s)": [2.6, 2.61, 2.99, 3.07], "O4–Mo(s)": [2.1, 2.14, 2.16], "O5–Mo(s)": [2.08, 2.15, 2.21]}, "own_bonds_Å": {"Mo1–F2": 1.89, "Mo1–F3": 1.89, "Mo1–O4": 2.08, "Mo1–O5": 2.08}, "bader_charge_e": -1.82, "bader_charges_e": {"Mo1": 1.59, "F2": -0.61, "F3": -0.61, "O4": -1.1, "O5": -1.09}, "work_function_eV": {"the_layer_alone": 4.84, "with_it": 5.52}, "wavenumbers_cm-1": "79 94 111 156 183 203 241 325 336 397 423 481 511 598 623", "to_the_nearest_spectators_Å": ["Mo1–H(l) 2.68", "O5–H(l) 2.89", "O5–H(l) 2.93"], "structure_Å": "Mo1 0.00 0.00 2.05; F2 1.46 -0.19 3.23; F3 -0.76 1.27 3.22; O4 -1.94 -0.27 1.35; O5 0.44 -1.92 1.36; Mo(s) -0.78 -1.18 -0.15; Mo(s) -1.71 1.41 0.05; Mo(s) 1.98 -1.21 0.04; Mo(s) 1.01 1.33 0.07; Mo(s) -3.45 -1.11 0.04; Mo(s) 0.18 -3.67 0.05; H(l) 2.44 0.52 1.05; H(l) 3.31 -2.11 1.08; H(l) 1.47 -4.64 1.08"}, "doubts": ["Some of these results are doubtful; see the notes after them."], "notes_on_the_results": {"doubts": ["On PET-MAD 37 of 112 starts of MoO2F2* on the clean face broke up, so it may split as it lands. Its state is only the lowest that stayed whole."]}, "run_times": ["a search for a fragment's layers with the learned potential PET-MAD (90 atoms): 822 s on 16 vCPUs (AMD EPYC).", "anneals by molecular dynamics, and relaxations with a learned potential, and not DFT (76 atoms): 95 s on one shared H100.", "relaxations with a learned potential, and not DFT, 2 runs (76 to 81 atoms): 1 to 2 s each on one shared H100.", "rev-vdW-DF2 relaxation of a slab in our DFT code, 9 runs (76 to 81 atoms): 32 to 416 s each on 16 vCPUs (AMD EPYC, Intel Xeon).", "rev-vdW-DF2 single point on a slab in our DFT code, with a search for lower electronic states, 6 runs (76 to 81 atoms): 19 to 425 s each on 16 vCPUs (AMD EPYC).", "a search for a fragment's poses with the learned potential PET-MAD (69 atoms): 888 s on 16 vCPUs (AMD EPYC).", "a search for a fragment's poses among spectators with the learned potential PET-MAD (81 atoms): 584 s on 16 vCPUs (AMD EPYC).", "r²SCAN+rVV10 single point on a slab in our DFT code, with a search for lower electronic states, 4 runs (76 to 81 atoms): 164 to 279 s each on 16 vCPUs (AMD EPYC, Intel Xeon).", "optB88-vdW single point on a slab in our DFT code, with a search for lower electronic states, 4 runs (76 to 81 atoms): 36 to 72 s each on 16 vCPUs (AMD EPYC).", "RPBE single point on a slab in our DFT code, with a search for lower electronic states, 4 runs (76 to 81 atoms): 33 to 97 s each on 16 vCPUs (AMD EPYC).", "rev-vdW-DF2 force constants of an adsorbate by finite differences in our DFT code (81 atoms): 487 s on 16 vCPUs (Intel Xeon).", "rev-vdW-DF2 relaxation with a molecule's height held in our DFT code, with the learned potential PET-MAD choosing the steps, 2 runs (81 atoms): 189 to 372 s each on 16 vCPUs (AMD EPYC, Intel Xeon)."]}